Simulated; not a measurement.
{"formula": "V4WMo", "space_group": "F-43m", "property": "optical response and colour of a metal", "method": {"name": "r²SCAN", "program": "dft", "known_error": "In our tests on 21 metals, its reflectance near 633 nm missed the measured one by 4 percentage points in the median, but by 19 to 28 in copper, TiN and AuAl₂, and in an earlier test by 38 in VN."}, "notes": ["The spectrum is that of independent particles, without local fields or spin–orbit coupling. The free electrons' damping isn't calculated, but taken as 0.1 eV. The transitions between bands are smeared by 0.1 eV, and their lifetimes, which would smooth peaks and dips, are left out.", "A reflectance is a flat surface's at normal incidence, and the colour is that of its mirror reflection in daylight. They and ε are means over polarisations. The film is free-standing and has that mean ε, and the sunlight is AM1.5G. The sphere is far smaller than the wavelength, and a value for a range is a mean over photon energy. The dip is the lowest clear local minimum from 390 to 750 nm, and its place is only rough.", "The lowest plasmon is taken as the first energy at which ε₁ rises through zero with an ε₂ under 2, or under 5 if that zero is sharp. The strongest peak of energy loss can lie far higher. Over 8 eV ε₁ often grazes zero, so the plasmon can be many eV wide, and another zero could have counted. Its energy hasn't been tested against measurement."], "values": {"unscreened_plasma_energy_of_free_electrons_eV": 4.43, "lowest_plasmon_eV": 21.69, "interband_onset_eV": null, "reflectance_percent": {"450 nm": 59, "550 nm": 64, "633 nm": 62, "650 nm": 61}, "permittivity_at_633_nm": {"ε1": 13, "ε2": 44}, "dip_in_reflectance": {"wavelength_nm": 700, "reflectance_percent": 57}, "interband_ε2": {"0.5 eV": 27, "0.75 eV": 46, "1 eV": 42, "1.25 eV": 38, "1.5 eV": 40, "2 eV": 44, "3 eV": 20, "5 eV": 15}, "colour_CIELAB": {"L*": 84, "a*": -2, "b*": 3, "C*": 4}, "sunlight_absorbed_by_an_opaque_piece_percent": 39, "daylight_through_a_10_nm_film_percent": 10, "absorption_of_a_small_sphere_in_water_um2_per_um3": {"400 to 700 nm": 9.1, "700 to 1350 nm": 3.1}, "mean_interband_ε2_from_800_to_2500_nm": 40}, "structure": {"cell": {"a": 6.969}, "sites": [["V", "16e", 0.625, 0.625, 0.625], ["W", "4a", 0, 0, 0], ["Mo", "4c", 0.25, 0.25, 0.25]], "relaxed_in": "r²SCAN", "starting_structure": "a calculated one from the Alexandria database"}, "ground_state": {"method": "r²SCAN", "program": "dft", "energy_above_hull_meV_per_atom": 62, "magnetic_order": "none"}, "notes_on_the_results": {"notes": ["The mean ε₁ first rises through zero at 0.55 eV, but with an ε₂ of 41 that is too damped to count as a plasmon. The lowest zero that is sharp, or has little loss, is the plasmon at 21.69 eV.", "Up to 8 eV, the mean ε₂ of the transitions between bands has local peaks of 47 at 0.8 eV, 44 at 2.0 eV and 31 at 4.4 eV. It is already over 1 at 0.3 eV, the lowest energy that is looked at, so no onset is given. A clear window, in which it stays under 1 just above the plasmon, is looked for only where the plasmon lies under 5 eV.", "Between 0.5 and 5 eV, a small sphere of it in water absorbs with its most prominent peak at 3.76 eV, where its cross-section for each volume is 21 μm² per μm³ and ε is 2.5 + 17i. The sphere's plasmon needs ε₁ near −3.5 and a small ε₂."]}, "run_times": {"this_property": ["r²SCAN single point with independent-particle optics (6 atoms, 9×9×9 k-mesh, 98 bands, k·p interpolation between the k-points): 34 s on 4 vCPUs (AMD EPYC)."]}}